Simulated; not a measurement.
{"formula": "SrMg4AgZn2", "space_group": "R-3m", "property": "optical response and colour of a metal", "method": {"name": "r²SCAN", "program": "dft", "known_error": "In our tests on 21 metals, its reflectance near 633 nm missed the measured one by 4 percentage points in the median, but by 19 to 28 in copper, TiN and AuAl₂, and in an earlier test by 38 in VN."}, "notes": ["The spectrum is that of independent particles, without local fields or spin–orbit coupling. The free electrons' damping isn't calculated, but taken as 0.1 eV. The transitions between bands are smeared by 0.1 eV, and their lifetimes, which would smooth peaks and dips, are left out.", "A reflectance is a flat surface's at normal incidence, and the colour is that of its mirror reflection in daylight. They and ε are means over polarisations. The film is free-standing and has that mean ε, and the sunlight is AM1.5G. The sphere is far smaller than the wavelength, and a value for a range is a mean over photon energy. The dip is the lowest clear local minimum from 390 to 750 nm, and its place is only rough.", "The lowest plasmon is taken as the first energy at which ε₁ rises through zero with an ε₂ under 2, or under 5 if that zero is sharp. The strongest peak of energy loss can lie far higher. Over 8 eV ε₁ often grazes zero, so the plasmon can be many eV wide, and another zero could have counted. Its energy hasn't been tested against measurement."], "values": {"unscreened_plasma_energy_of_free_electrons_eV": 5.42, "least_unscreened_plasma_energy_over_polarisations_eV": 3.48, "polarisation_of_plasmon_and_onset": "across c", "lowest_plasmon_eV": 9.98, "interband_onset_eV": null, "reflectance_percent": {"450 nm": 74, "550 nm": 75, "633 nm": 75, "650 nm": 74}, "permittivity_at_633_nm": {"ε1": -20, "ε2": 20}, "dip_in_reflectance": {"wavelength_nm": 700, "reflectance_percent": 72}, "interband_ε2": {"0.5 eV": 75, "0.75 eV": 55, "1 eV": 43, "1.25 eV": 30, "1.5 eV": 28, "2 eV": 18, "3 eV": 6.3, "5 eV": 1.7}, "plasmonic_quality_−ε1/ε2_at_633_nm": 1.0, "colour_CIELAB": {"L*": 89, "a*": 1, "b*": 1, "C*": 1}, "sunlight_absorbed_by_an_opaque_piece_percent": 24, "daylight_through_a_10_nm_film_percent": 24, "width_of_hyperbolic_range_eV": 0.0, "absorption_of_a_small_sphere_in_water_um2_per_um3": {"400 to 700 nm": 14, "700 to 1350 nm": 3.4}, "mean_interband_ε2_from_800_to_2500_nm": 44}, "structure": {"cell": {"a": 4.661, "c": 29.308}, "sites": [["Sr", "3a", 0, 0, 0], ["Mg", "6c", 0, 0, 0.1349], ["Mg", "6c", 0, 0, 0.4095], ["Ag", "3b", 0, 0, 0.5], ["Zn", "6c", 0, 0, 0.2439]], "relaxed_in": "r²SCAN", "starting_structure": "a calculated one from the Alexandria database"}, "ground_state": {"method": "r²SCAN", "program": "dft", "energy_above_hull_meV_per_atom": 101, "magnetic_order": "none"}, "notes_on_the_results": {"notes": ["The free electrons' plasma energy is 5.42 eV (6.2 across c and 3.5 along c). The plasmon is given for light polarised across c, where the crystal conducts best. With the transitions between bands, the lowest plasmon lies at 9.98 eV, where that polarisation's ε₁ rises through zero and ε₂, with the free electrons' part, is 0.44.", "For light polarised across c, the ε₂ of the transitions between bands is already over 1 at 0.3 eV, the lowest energy that is looked at, so no onset is given. A clear window, in which it stays under 1 just above the plasmon, is looked for only where the plasmon lies under 5 eV.", "At 633 nm, depending on the polarisation, it reflects 77% across c and 72% along c, a contrast of 5 points.", "Between 0.5 and 5 eV, a small sphere of it in water absorbs with its most prominent peak at 4.96 eV, where its cross-section for each volume is 301 μm² per μm³ and ε is −3.1 + 1.6i for the polarisation that absorbs most. The sphere's plasmon needs ε₁ near −3.5 and a small ε₂.", "From 0.40 eV to 0.83 eV, ε₁ is negative for one polarisation and positive for another. But to count as hyperbolic it has to be larger in size than ε₂ in both, and no such range is 0.05 eV wide. Within that stretch it comes nearest at 0.52 eV, where ε is −142 + 104i across c and 27 + 70i along c."]}, "run_times": {"this_property": ["r²SCAN single point with independent-particle optics (8 atoms, 392 k-points, 105 bands, k·p interpolation between the k-points): 2.4 min on 4 vCPUs (Intel Xeon)."]}}